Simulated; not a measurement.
{"formula": "Mn2Ir", "space_group": "Pnma", "property": "relaxed structure and formation energy", "method": {"name": "r²SCAN", "program": "dft", "known_error": "On magnetic metals in our tests, it missed measured formation enthalpies by 0.08 eV per atom and volumes by 2% on average. Its competing phases and elements may have used any of our builds. Put on one zero, their energies agreed within 0.13 meV per atom in nine of ten, but about one magnetic run in fifty ended in another state."}, "notes": ["A learned potential took the relaxation's first steps, and DFT finished it. No distortion of lower symmetry was looked for, except any that an order of spins or orbitals brings, so the crystal may be unstable against one.", "In our tests the cohesive energies of 22 transition metals missed by 0.4 eV per atom on average, and a compound carries its elements' errors in proportion.", "The states at the Fermi level are averaged over about 0.1 eV.", "A label such as Mn1 counts that element's sites, in the structure's order.", "The formation energy is relative to antiferromagnetic δ-Mn (lower in r²SCAN than its usual form) and fcc Ir.", "A non-collinear magnetic order, of which none was calculated, may be lower.", "r²SCAN can give a metal moments that are too large, or that the real one lacks, and can choose the wrong order.", "r²SCAN's large moments on Mn made several metals' volumes over 5% too large in our tests."], "values": {"formation_energy_eV_per_atom": -0.362, "energy_above_hull_meV_per_atom": 58, "cohesive_energy_eV_per_atom": 4.89, "band_gap_eV": 0.0, "states_at_fermi_level_per_eV_per_atom": 0.65, "unenhanced_sommerfeld_coefficient_mJ_per_K2_per_mol_of_atoms": 1.54, "density_g_per_cm3": 11.85, "volume_Å3_per_atom": 14.12, "magnetic_order": "antiferromagnetic", "kind_of_order_is_decided_in_this_method": true, "net_moment_μB_per_formula_unit": 0.0, "formation_energy_with_spin_orbit_eV_per_atom": -0.359, "band_gap_with_spin_orbit_eV": 0.0, "states_at_fermi_level_with_spin_orbit_per_eV_per_atom": 0.67, "dimensions_of_bonding": 3, "is_polar": false, "nearest_neighbours_Å": {"Mn–Ir": 2.6, "Mn–Mn": 2.65}, "neighbours": {"Mn1": "5 Ir at 2.60 to 2.75 Å and 7 Mn at 2.65 to 3.04 Å [anticuboctahedron]", "Mn2": "7 Mn at 2.65 to 3.04 Å and 5 Ir (4 at 2.68 and 1 at 2.73 Å) [anticuboctahedron]", "Ir": "10 Mn at 2.60 to 2.75 Å and 2 Ir at 2.82 Å [anticuboctahedron]"}, "lowest_mixture_of_other_formulas": [{"formula": "Mn3Ir", "space_group": "Pm-3m", "share_of_atoms": 0.667, "formation_energy_eV_per_atom": -0.363, "structure_is_by_analogy": true}, {"formula": "MnIr", "space_group": "P4/mmm", "share_of_atoms": 0.333, "formation_energy_eV_per_atom": -0.471, "structure_is_by_analogy": true}], "energy_above_that_mixture_meV_per_atom": 37}, "structure": {"cell": {"a": 4.805, "b": 4.312, "c": 8.176}, "sites": [["Mn", "4c", 0.1789, 0.25, 0.017], ["Mn", "4c", 0.135, 0.25, 0.6717], ["Ir", "4c", 0.1959, 0.25, 0.34]], "relaxed_in": "r²SCAN", "before_relaxation": {"source": "a calculated one from the Alexandria database", "space_group": "Pnma", "cell": {"a": 4.525, "b": 4.099, "c": 7.791}, "sites": [["Mn", "4c", 0.158, 0.25, 0.0019], ["Mn", "4c", 0.1766, 0.25, 0.6689], ["Ir", "4c", 0.1611, 0.25, 0.3405]]}}, "notes_on_the_results": {"notes": ["The values with spin–orbit coupling rest on a further run, with no atom moved and the spins started along c. All the others leave it out. The coupling's change in the states at the Fermi level is only rough, above all near a band's edge, since its tetrahedra aren't corrected for the bands' curvature.", "The hull is built from a list of measured and predicted phases of these elements, in the same method. Most of those were relaxed by a learned potential and then loosely by DFT, which in a few left the potential's cell as it was. Where a further search of such a phase's structure and magnetic order ended lower and lowers the hull, that result counts.", "The crystal lies 58 meV per atom above another structure of this formula, one from our own calculations in space group Cmmm. That structure has a formation energy of −0.420 eV per atom and 13.8 Å³ per atom, and is listed with 6 atoms in its primitive cell. On its own mesh of k-points, that structure's gap is zero in r²SCAN."]}, "run_times": {"relaxation_and_ground_state": ["The learned potential PET-OMat, first guess at the structure, which DFT may not use (12 atoms): 12 s on 4 vCPUs (AMD EPYC).", "r²SCAN single point (12 atoms, 64 k-points, spin-polarised): 28 s on 4 vCPUs (Intel Xeon).", "r²SCAN single point, 60 runs (spin-polarised): from 7 s to 46 s (both of those: 12 atoms, 252 k-points, light settings) on 16 vCPUs, summing to 17 min.", "r²SCAN relaxation, 6 runs (spin-polarised): from 17 s (12 atoms, 216 k-points, 4 steps) to 92 s (24 atoms, 120 k-points, 15 steps) on 16 vCPUs, summing to 3.4 min.", "r²SCAN single point with band energies (12 atoms, 480 k-points, bands at 366 k-points, spin-polarised): 32 s on 16 vCPUs (AMD EPYC).", "r²SCAN single point with density of states (12 atoms, 108 k-points, 864-point k-mesh for the density of states, spin-polarised): 14 s on 16 vCPUs (AMD EPYC).", "r²SCAN+SOC single point with density of states (12 atoms, 108 k-points, 864-point k-mesh for the density of states): 31 s on 16 vCPUs (AMD EPYC).", "Together these used 5.8 vCPU-hours."]}}